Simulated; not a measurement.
{"subject": "A step of wet etching: the Ga–N bond of [Ga(OH)₃–NH₂]⁻, attacked in water by F⁻, with 3 further water molecules", "context": "The cluster is a free molecule that stands for one site of GaN in an alkali, with no lattice to hold it. A metal starts with at most four neighbours here, fewer than it has in many solids, and so may react far more easily than its film. Its levels include its uptake of water, which is taken to be fast, so they aren't like for like with a nonmetal's. It can take up only the case's own few waters, which it shares with any second metal, so it may still have too few. The etchant is met in ammonium fluoride and buffered HF. Clusters and etchants are crossed systematically, so this needn't be a workable etch, and one step's rate isn't a film's etch rate.", "cluster_smiles": "[OH][Ga-:1]([OH])([OH])[NH2:2]", "etchant_smiles": "[F-:3]", "numbered_atoms": "1 is the centre, 2 leaves it, and 3 or an atom like it attacks. Protons on N, O, S and halogens are free to move, so the names are of the starting forms.", "total_charge": -2, "method": {"search": "A learned potential (OrbMol-v2), with a correction for the solvent that we fitted to DFT, searched at random for the complexes, intermediates and saddles, with protons passing directly or by way of the other molecules. It kept only paths on which the named etchant breaks the named bond, though a water may bind the centre too, and which leave the cluster's other bonds whole. So an attack by another of the molecules, on another bond or on a capping group may be faster. Most of that search ran on a quicker network that we taught to copy the potential, which then refined the lowest. A second search tried more of the waters on each metal, and other ways of sharing them and their protons, at the minima and saddles of the likelier paths, and a third did so again at those that then seemed to decide the barrier. DFT converged those that seemed clearly lower, and ωB97M-V chose among them. B3LYP-D4 binds each of a metal's ligands about 10 kJ/mol more weakly than ωB97M-V. That, and its liking for H₃O⁺, were then allowed for in choosing those forms, the paths and the side wells. All structures are closed shells, so no path by way of radicals, or of the solid's own electrons and holes, was searched.", "structures_and_vibrations": "B3LYP-D4 in PySCF, in a C-PCM continuum of water with SMD's radii (but at least 2 Å for metals), then converged the lowest candidates, followed each saddle downhill to both its ends by relaxations in short steps, and gave the vibrations, by differences of its forces. Its basis is def2-SVP on H to F, and def2-TZVP on heavier atoms without the main groups' f functions, with diffuse functions on N, chalcogens and halogens. Every structure, vibration and energy here is from DFT or beyond. ", "energies": "Final energies are single points by PySCF, in the def2-TZVPD basis with density fitting, in SMD's continuum of water at 25 °C, with SMD18's radii for Br and I and at least 2 Å for each metal. Elements past Kr have def2's scalar-relativistic core potentials, and there is no other relativity, no spin–orbit coupling and no counterpoise correction. The second continuum is C-PCM, with 1.2 times the van der Waals radii (1.32 Å for H, and at least 2.4 Å for metals) and no surface tensions. The values in a vacuum are on the same structures. There most ions with two or more negative charges don't bind their last electrons, which only the basis holds in. CCSD(T) is a composite estimate of its basis limit in a vacuum, with ωB97M-V's solvation energy added: Hartree–Fock in quadruple zeta, MP2's correlation extrapolated from triple and quadruple zeta (both by PySCF), and Psi4's DLPNO-CCSD(T) less its local MP2 in triple zeta, with its normal cut-offs, but for a tight one on pairs and looser ones on triples. The bases are jun-cc-pV(n+d)Z for H, B to F and Al to Cl, cc-pwCVnZ for the d block, and aug-cc-pwCVnZ less its highest diffuse shell for the heavier p block, with core potentials from Cu on. The d block's outer cores and the heavier p block's d shells are correlated, and other cores are frozen. On 14 small reactions of ours, the local approximation was 0.014 eV (0.6% of their mean size) from canonical CCSD(T) on average, and at most 0.04 eV (3%), and bound every complex a little too weakly.", "charges_and_bond_orders": "Charges, Wiberg's bond orders (both in intrinsic atomic orbitals) and frontier levels are ωB97M-V's in SMD. Atoms are numbered by their lines in that point's own structure, and angles are in degrees.", "free_energies": "A free energy adds to each method's energy the zero-point and thermal terms of a rigid rotor and harmonic oscillator, with Grimme's free-rotor entropy for soft modes, at 1 mol/L. Each state is the lowest arrangement that was found for it, with no symmetry number or entropy of conformers, so values are for one bond. Changes of conformer and of hydrogen bonds, the moves of protons away from an intermediate's centre or within the reactants' and products' complexes, and a metal's uptake of water are all taken to be fast.", "barriers_and_rates": "The barrier is the largest rise in free energy along the path, from the separate reactants, their complex, or any intermediate that is reached before that rise's top. B3LYP-D4, with estimated thermal terms, judges which minima off the path are so reached. But where such a minimum seemed deep enough to raise the barrier, and its way in lay within about 30 kJ/mol of that top, ωB97M-V at 25 °C settles it for all methods. Every method's barrier is along the path that is lowest by ωB97M-V, which needn't be its own lowest. Rates are Eyring's, with no tunnelling or recrossing. The continuum is that of pure water at 25 °C at every temperature, which is a rough stand-in for a hot or concentrated bath, and its own entropy is counted in the energy. Bringing molecules together costs a gas's entropy here, so a barrier from the separate reactants probably grows too fast with temperature, by roughly 15 kJ/mol in 100 K, and these rates give no reliable activation energy."}, "known_errors": "These calculations missed their check against measurements, in every method. On 31 measured rates of molecules in water, ωB97M-V's barriers are 13 kJ/mol (17%) off on average, which is over a hundredfold in rate. It orders 49 of 53 clearly different pairs of molecules' rates rightly, but its differences are about as far off as the measured ones are large. Against 19 etch rates of Si, Ge and their compounds, each taken as one site's barrier, it's 27 kJ/mol (30%) off, and orders only 16 of 21 clear pairs rightly, so it doesn't predict selectivities. Its 22 activation energies are 30 kJ/mol (51%) too low on average. No molecule tested an oxidation, fluoride's attack on Si, or any bond of Si or Ge but Si–O, and nothing tested HfO₂, ZrO₂, a low-k film or any III–V compound but AlN. For metals, ωB97M-V's barriers are 15 kJ/mol (29%) too low on average for eight exchanges on dissolved Al and Ga. Against nine etch rates of metals' oxides they are 44 (54%) too low, and order only 8 of 14 clear pairs rightly. In our own tests, three new searches in place of the one, with an earlier and less thorough way of following them up, moved 102 barriers by 4 kJ/mol (6%) on average, 13 of them by over 10, and by at most 26. Converging and vibrating the structures again in a triple-zeta basis on every atom moved 21 smaller cases' barriers by 1.2 kJ/mol (1.4%) on average, and by at most 4. The forces leave out the grid's response. Adding it, on a finer grid, moved 34 structures' free energies by 0.3 kJ/mol on average (0.4% of a typical barrier), and by at most 3.", "separate_reactants": {"about": "The zero of every level is the cluster alone at 1 mol/L, and the etchant together with its waters at 1 mol/L, each in the continuum. Its metal has taken up no more water there, so the other levels include any that it then binds.", "cluster": {"centre": "Ga2", "centre's_charge": 1.28, "centre's_neighbours": [{"atoms": "Ga2–N1", "group": "NH₂, which leaves", "length_ang": 1.895, "bond_order": 0.75, "charge": -1.07, "hydrogen_bonds_accepted": 0}, {"atoms": "Ga2–O3", "group": "OH", "length_ang": 1.881, "bond_order": 0.62, "charge": -0.98, "hydrogen_bonds_accepted": 0, "angle_from_the_leaving_atom": 112}, {"atoms": "Ga2–O4", "group": "OH", "length_ang": 1.887, "bond_order": 0.61, "charge": -0.98, "hydrogen_bonds_accepted": 0, "angle_from_the_leaving_atom": 119}, {"atoms": "Ga2–O5", "group": "OH", "length_ang": 1.885, "bond_order": 0.62, "charge": -0.98, "hydrogen_bonds_accepted": 0, "angle_from_the_leaving_atom": 106}], "highest_filled_eV": -9.081, "lowest_empty_eV": 0.634}, "etchant_with_its_waters": {"molecules": "F⁻ + 3 H₂O", "highest_filled_eV": -11.043, "imaginary_modes_counted_as_real_per_cm": ["44i"]}}, "mechanism": "binding first: the metal takes a new group, beside its waters or in place of one, and the bond breaks afterwards", "lowest_path_found": [{"point": "the reactants' complex", "molecules": "GaH₇NO₄⁻ + F⁻ + 2 H₂O", "free_energy_at_25_C_kJ_per_mol": {"ωB97M-V": 8.6, "PBE0-D3(BJ)": 10.7, "r²SCAN-D4": -2.6, "LC-ωPBE-D3(BJ)": 15.3, "CCSD(T)": 22.6, "ωB97M-V in C-PCM": 11.9}, "energy_without_thermal_terms_by_ωB97M-V_kJ_per_mol": -75.6, "centre": "Ga2", "centre's_charge": 1.26, "centre's_neighbours": [{"atoms": "Ga2–N5", "group": "NH₃, which leaves", "length_ang": 2.145, "bond_order": 0.36, "charge": -0.78, "hydrogen_bonds_accepted": 0}, {"atoms": "Ga2–O1", "group": "OH", "length_ang": 1.97, "bond_order": 0.54, "charge": -1.0, "hydrogen_bonds_accepted": 0, "angle_from_the_leaving_atom": 178}, {"atoms": "Ga2–O3", "group": "OH", "length_ang": 1.914, "bond_order": 0.56, "charge": -0.92, "hydrogen_bonds_accepted": 1, "angle_from_the_leaving_atom": 86}, {"atoms": "Ga2–O4", "group": "OH", "length_ang": 1.913, "bond_order": 0.57, "charge": -0.92, "hydrogen_bonds_accepted": 1, "angle_from_the_leaving_atom": 86}, {"atoms": "Ga2–O8", "group": "OH", "length_ang": 1.903, "bond_order": 0.6, "charge": -0.98, "hydrogen_bonds_accepted": 0, "angle_from_the_leaving_atom": 86}]}, {"point": "saddle 1", "what": "Between the two ends of its descents, Ga2–F6 forms.", "unstable_mode_per_cm": "94i", "that_mode_mostly_changes": ["Ga2–F6"], "free_energy_at_25_C_kJ_per_mol": {"ωB97M-V": 39.8, "PBE0-D3(BJ)": 52.6, "r²SCAN-D4": 28.6, "LC-ωPBE-D3(BJ)": 54.1, "CCSD(T)": 65.3, "ωB97M-V in C-PCM": 57.1}, "energy_without_thermal_terms_by_ωB97M-V_kJ_per_mol": -45.1, "centre": "Ga2", "centre's_charge": 1.22, "centre's_neighbours": [{"atoms": "Ga2–N5", "group": "NH₃, which leaves", "length_ang": 2.137, "bond_order": 0.36, "charge": -0.77, "hydrogen_bonds_accepted": 0}, {"atoms": "Ga2–O1", "group": "OH", "length_ang": 1.966, "bond_order": 0.51, "charge": -0.94, "hydrogen_bonds_accepted": 1, "angle_from_the_leaving_atom": 86}, {"atoms": "Ga2–O3", "group": "OH", "length_ang": 1.951, "bond_order": 0.54, "charge": -1.01, "hydrogen_bonds_accepted": 0, "angle_from_the_leaving_atom": 89}, {"atoms": "Ga2–F6", "group": "F", "length_ang": 2.344, "bond_order": 0.22, "charge": -0.69, "hydrogen_bonds_accepted": 2, "angle_from_the_leaving_atom": 80}, {"atoms": "Ga2–O8", "group": "OH", "length_ang": 1.949, "bond_order": 0.54, "charge": -1.01, "hydrogen_bonds_accepted": 0, "angle_from_the_leaving_atom": 90}, {"atoms": "Ga2–O9", "group": "OH", "length_ang": 1.983, "bond_order": 0.5, "charge": -0.94, "hydrogen_bonds_accepted": 1, "angle_from_the_leaving_atom": 171}]}, {"point": "intermediate 1", "what": "an intermediate with the bond whole, and a new group other than water on the metal", "molecules": "GaH₆NO₃F⁻ + OH⁻ + 2 H₂O", "free_energy_at_25_C_kJ_per_mol": {"ωB97M-V": 27.8, "PBE0-D3(BJ)": 27.6, "r²SCAN-D4": 14.3, "LC-ωPBE-D3(BJ)": 34.3, "CCSD(T)": 42.4, "ωB97M-V in C-PCM": 27.0}, "energy_without_thermal_terms_by_ωB97M-V_kJ_per_mol": -53.3, "centre": "Ga2", "centre's_charge": 1.29, "centre's_neighbours": [{"atoms": "Ga2–N5", "group": "NH₃, which leaves", "length_ang": 2.125, "bond_order": 0.38, "charge": -0.79, "hydrogen_bonds_accepted": 0}, {"atoms": "Ga2–O1", "group": "OH", "length_ang": 1.898, "bond_order": 0.58, "charge": -0.92, "hydrogen_bonds_accepted": 1, "angle_from_the_leaving_atom": 88}, {"atoms": "Ga2–O3", "group": "OH", "length_ang": 1.892, "bond_order": 0.61, "charge": -0.97, "hydrogen_bonds_accepted": 0, "angle_from_the_leaving_atom": 93}, {"atoms": "Ga2–O4", "group": "OH", "length_ang": 1.899, "bond_order": 0.58, "charge": -0.92, "hydrogen_bonds_accepted": 1, "angle_from_the_leaving_atom": 88}, {"atoms": "Ga2–F6", "group": "F", "length_ang": 1.956, "bond_order": 0.43, "charge": -0.71, "hydrogen_bonds_accepted": 0, "angle_from_the_leaving_atom": 176}]}, {"point": "saddle 2", "what": "Between the two ends of its descents, Ga2–N5 breaks.", "unstable_mode_per_cm": "119i", "that_mode_mostly_changes": ["Ga2–N5"], "free_energy_at_25_C_kJ_per_mol": {"ωB97M-V": 36.0, "PBE0-D3(BJ)": 37.6, "r²SCAN-D4": 24.7, "LC-ωPBE-D3(BJ)": 44.6, "CCSD(T)": 44.6, "ωB97M-V in C-PCM": 36.3}, "energy_without_thermal_terms_by_ωB97M-V_kJ_per_mol": -35.6, "centre": "Ga2", "centre's_charge": 1.31, "centre's_neighbours": [{"atoms": "Ga2–N5", "group": "NH₃, which leaves", "length_ang": 2.964, "bond_order": 0.1, "charge": -0.84, "hydrogen_bonds_accepted": 0}, {"atoms": "Ga2–O1", "group": "OH", "length_ang": 1.854, "bond_order": 0.66, "charge": -0.96, "hydrogen_bonds_accepted": 0, "angle_from_the_leaving_atom": 74}, {"atoms": "Ga2–O4", "group": "OH", "length_ang": 1.873, "bond_order": 0.61, "charge": -0.92, "hydrogen_bonds_accepted": 1, "angle_from_the_leaving_atom": 77}, {"atoms": "Ga2–F6", "group": "F", "length_ang": 1.888, "bond_order": 0.48, "charge": -0.65, "hydrogen_bonds_accepted": 1, "angle_from_the_leaving_atom": 172}, {"atoms": "Ga2–O8", "group": "OH", "length_ang": 1.838, "bond_order": 0.7, "charge": -1.0, "hydrogen_bonds_accepted": 0, "angle_from_the_leaving_atom": 82}]}, {"point": "the products' complex", "molecules": "GaH₄O₄F²⁻ + NH₃ + 2 H₂O", "free_energy_at_25_C_kJ_per_mol": {"ωB97M-V": 12.7, "PBE0-D3(BJ)": 18.3, "r²SCAN-D4": 1.6, "LC-ωPBE-D3(BJ)": 24.3, "CCSD(T)": 28.5, "ωB97M-V in C-PCM": 17.9}, "energy_without_thermal_terms_by_ωB97M-V_kJ_per_mol": -67.6, "centre": "Ga2", "centre's_charge": 1.27, "centre's_neighbours": [{"atoms": "Ga2–N5", "group": "NH₃, which leaves", "length_ang": 4.042, "bond_order": 0, "charge": -0.85, "hydrogen_bonds_accepted": 1}, {"atoms": "Ga2–O1", "group": "OH", "length_ang": 1.916, "bond_order": 0.55, "charge": -0.93, "hydrogen_bonds_accepted": 1}, {"atoms": "Ga2–O3", "group": "OH", "length_ang": 1.902, "bond_order": 0.59, "charge": -0.95, "hydrogen_bonds_accepted": 1}, {"atoms": "Ga2–O4", "group": "OH", "length_ang": 1.956, "bond_order": 0.53, "charge": -1.01, "hydrogen_bonds_accepted": 0}, {"atoms": "Ga2–F6", "group": "F", "length_ang": 2.043, "bond_order": 0.35, "charge": -0.68, "hydrogen_bonds_accepted": 1}, {"atoms": "Ga2–O8", "group": "OH", "length_ang": 1.896, "bond_order": 0.61, "charge": -0.98, "hydrogen_bonds_accepted": 0}]}], "barrier": {"at_25_C_kJ_per_mol": {"ωB97M-V": 39.8, "PBE0-D3(BJ)": 52.6, "r²SCAN-D4": 31.2, "LC-ωPBE-D3(BJ)": 54.1, "CCSD(T)": 65.3, "ωB97M-V in C-PCM": 57.1}, "range_over_the_methods_kJ_per_mol": 34.1, "that_range_as_percent_of_ωB97M-V's_barrier": 86, "by_ωB97M-V_it_runs": "from the separate reactants to saddle 1", "its_parts_by_ωB97M-V_kJ_per_mol": {"energy_in_a_vacuum": 250.2, "the_continuum": -295.3, "zero_point_energy": 19.5, "thermal_enthalpy": -7.4, "minus_T_times_entropy": 72.8}, "the_same_rise_by_the_structures'_B3LYP-D4_kJ_per_mol": 46.7}, "rates": [{"celsius": 25, "barrier_by_ωB97M-V_kJ_per_mol": 39.8, "log10_of_the_rate_per_second_with_1_mol_per_L_of_etchant": {"ωB97M-V": 5.8, "PBE0-D3(BJ)": 3.6, "r²SCAN-D4": 7.3, "LC-ωPBE-D3(BJ)": 3.3, "CCSD(T)": 1.3, "ωB97M-V in C-PCM": 2.8}}, {"celsius": 80, "barrier_by_ωB97M-V_kJ_per_mol": 52.3, "log10_of_the_rate_per_second_with_1_mol_per_L_of_etchant": {"ωB97M-V": 5.1, "PBE0-D3(BJ)": 3.2, "r²SCAN-D4": 6.8, "LC-ωPBE-D3(BJ)": 3.0, "CCSD(T)": 1.3, "ωB97M-V in C-PCM": 2.6}}], "net_reaction": {"about": "That bond's reaction with the neutral reagent, between separate molecules in the continuum with no explicit water, each at 1 mol/L but for water, which is pure. Against eight measured equilibria, ωB97M-V's net reactions are 28 kJ/mol (109%) too favourable for the four in which HF replaces a borate's OH, and 6 (47%) off on average for the rest. Against the NBS tables (Wagman et al., J. Phys. Chem. Ref. Data 11, Suppl. 2, 1982), ωB97M-V in SMD hydrates a lone HF 14 kJ/mol (43%) too weakly, and a water 4 kJ/mol (16%) too strongly, which by itself makes the side with HF too high.", "smiles": "F + [NH2][Ga-]([OH])([OH])[OH] >> N + [OH][Ga-]([OH])([OH])[F]", "free_energy_at_25_C_kJ_per_mol": {"ωB97M-V": -102.2, "PBE0-D3(BJ)": -100.5, "r²SCAN-D4": -105.8, "LC-ωPBE-D3(BJ)": -103.4, "CCSD(T)": -97.7, "ωB97M-V in C-PCM": -107.1}, "energy_without_thermal_terms_by_ωB97M-V_kJ_per_mol": -101.3}, "other_saddles_or_held_points": {"about": "These are the structures' own B3LYP-D4 energies, with no thermal terms, above the reactants' complex. None is on the paths above.", "list": [{"between": ["intermediate 1", "an intermediate with the bond whole, and a new group other than water on the metal"], "is_a_saddle": true, "energy_kJ_per_mol": 44.8, "changing_bonds_ang": ["N–H 1.35", "O–H 1.17"]}, {"between": ["the reactants' complex", "an intermediate with the bond whole, and a new group other than water on the metal"], "is_a_saddle": true, "energy_kJ_per_mol": 46.2, "changing_bonds_ang": ["Ga–F 2.50"]}]}, "starts_in_the_search": 10217, "doubts": ["With a charge of -2, the continuum's errors are likely to be much larger than usual."], "series": ["[M(OH)₃–NH₂]⁻, in which what changes is the element M", "[Ga(OH)₃–NH₂]⁻ with each etchant"], "structures_ang": {"the separate cluster": ["N -1.449 0.869 -0.218", "Ga 0.121 -0.171 -0.019", "O 0.009 -1.823 -0.913", "O 1.743 0.442 -0.763", "O 0.337 -0.415 1.838", "H -1.610 1.182 -1.177", "H -1.454 1.707 0.367", "H -0.821 -2.273 -0.698", "H 1.946 1.335 -0.451", "H 1.178 -0.852 2.033"], "the reactants' complex": ["O 1.749 -1.741 1.796", "Ga 0.726 -0.211 1.090", "O 1.795 -0.030 -0.488", "O -0.936 -1.156 1.017", "N -0.365 1.496 0.386", "F -1.675 1.232 -2.151", "O 0.610 0.236 -2.923", "O 1.135 0.844 2.620", "O -2.745 -0.846 -0.990", "H 1.691 -2.490 1.186", "H 2.485 -0.708 -0.475", "H -0.799 -2.066 1.316", "H -0.825 1.385 -0.535", "H 1.066 0.114 -2.051", "H -1.094 1.751 1.056", "H -0.275 0.619 -2.673", "H 0.257 2.305 0.315", "H 1.673 0.317 3.227", "H -2.374 -0.055 -1.468", "H -2.097 -0.997 -0.255"], "saddle 1": ["O -0.388 1.638 -0.147", "Ga 0.334 0.058 0.774", "O 1.229 0.955 2.256", "O -0.313 0.911 -2.723", "N 2.074 0.357 -0.431", "F -0.271 -1.175 -1.126", "O -2.820 -1.068 -0.513", "O 0.956 -1.731 1.233", "O -1.439 -0.198 1.625", "H -1.305 1.753 0.138", "H 0.591 1.084 2.971", "H -0.277 -0.009 -2.363", "H 2.184 1.326 -0.739", "H -0.365 1.383 -1.847", "H -1.366 -0.966 2.210", "H -2.498 -0.724 0.364", "H 0.681 -2.260 0.470", "H 2.929 0.088 0.058", "H -1.936 -1.195 -0.941", "H 1.999 -0.224 -1.268"], "intermediate 1": ["O -0.456 -2.019 -0.097", "Ga -0.462 -0.672 -1.434", "O -2.038 -0.432 -2.454", "O 1.016 0.467 -1.788", "N -1.070 0.709 0.063", "F 0.208 -1.961 -2.743", "O 0.106 -1.502 2.532", "O 0.818 1.024 2.261", "O 2.311 1.794 0.229", "H -0.113 -2.837 -0.481", "H -1.219 1.641 -0.332", "H 1.586 0.038 -2.442", "H -0.380 0.815 0.839", "H -1.956 0.428 0.490", "H 0.364 -0.528 2.486", "H -0.094 -1.734 1.591", "H 0.389 1.699 2.807", "H -2.636 0.206 -2.040", "H 1.752 1.546 1.032", "H 1.874 1.318 -0.520"], "saddle 2": ["O 0.875 1.450 2.540", "Ga 0.449 0.941 0.808", "O -0.433 2.153 -2.607", "O 1.694 -0.168 -0.044", "N 0.345 -1.534 2.436", "F 0.727 2.568 -0.110", "O 0.194 -1.960 -1.549", "O -1.321 0.531 0.533", "O -1.642 -0.126 -2.070", "H 0.823 0.618 3.038", "H -0.936 1.293 -2.436", "H 2.198 0.344 -0.693", "H -0.468 -1.716 3.029", "H 0.180 -2.033 1.559", "H -0.559 -1.338 -1.791", "H 0.780 -1.385 -1.004", "H 1.141 -1.993 2.884", "H -0.012 2.359 -1.748", "H -1.485 0.284 -0.421", "H -2.552 -0.290 -2.354"], "the products' complex": ["O -0.239 0.476 1.785", "Ga 0.305 -1.221 1.081", "O 0.574 -1.400 -0.793", "O 2.209 -0.969 1.450", "N 1.162 1.391 -1.882", "F -1.676 -1.566 0.714", "O -0.899 2.191 -0.204", "O 0.253 -2.727 2.232", "O -2.746 0.196 -0.930", "H 0.534 0.873 2.212", "H -0.293 -1.516 -1.206", "H 2.571 -0.306 0.845", "H 1.073 1.438 -2.899", "H 1.095 0.400 -1.610", "H -0.162 2.012 -0.855", "H -0.666 1.601 0.565", "H 2.106 1.709 -1.654", "H -0.658 -3.054 2.232", "H -2.379 -0.496 -0.322", "H -2.162 0.970 -0.760"]}, "run_times": ["search by a learned potential (OrbMol-v2) plus a model of solvation, 5 runs (10 to 20 atoms): 97 to 1,123 s each on 16 vCPUs (AMD EPYC, Intel Xeon).", "convergence of saddles, with the descents to their ends, by B3LYP-D4 in C-PCM water, in PySCF, 5 runs (20 atoms): 335 to 686 s each on 8 vCPUs (AMD EPYC).", "relaxation of the lowest candidates by B3LYP-D4 in C-PCM water, in PySCF, 3 runs (20 atoms): 228 to 306 s each on 8 vCPUs (AMD EPYC, Intel Xeon).", "vibrations by B3LYP-D4 in C-PCM water, in PySCF, 6 runs (20 atoms): 290 to 374 s each on 16 vCPUs (AMD EPYC, Intel Xeon).", "def2-TZVPD single points in PySCF, in four functionals in SMD water, and in ωB97M-V also in C-PCM and a vacuum, 11 runs (2 to 20 atoms): 11 to 582 s each on 4 vCPUs (AMD EPYC, Intel Xeon).", "search by a learned potential (OrbMol-v2) plus a model of solvation, 4 runs (2 to 10 atoms): 11 to 221 s each on 4 vCPUs (AMD EPYC).", "relaxation of the lowest candidates by B3LYP-D4 in C-PCM water, in PySCF, 5 runs (2 to 10 atoms): 12 to 149 s each on 4 vCPUs (AMD EPYC, Intel Xeon).", "vibrations by B3LYP-D4 in C-PCM water, in PySCF, 5 runs (2 to 10 atoms): 7 to 141 s each on 4 vCPUs (AMD EPYC, Intel Xeon)."]}